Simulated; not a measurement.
{"series": "A free film of a compound in the phase monoclinic (P2₁/c) with (011) faces, 12 layers of cations thick, at its crystal's own lattice, bare", "what_changes": "the compound", "about": "These values are gathered from the members' own records, and the series may have further members that aren't given here. A pair of members is compared in the methods that have both. The methods disagree on it if two put it in opposite orders, each by more than any stated margin, and it's otherwise too close to tell if one is within that margin. Signs are counted likewise. A percentage is null where the mean size is within the margin. Agreement between methods doesn't show that they're right.", "quantities": [{"quantity": "the mean surface energy of its two faces, in J/m²", "methods_and_checks": ["Single points, in VASP unless another code is named, on r²SCAN+rVV10 structures that the learned potential PET-MAD searched, at 0 K with static nuclei. One-shot HSE06 is HSE06's energy and levels on r²SCAN+rVV10's orbitals, without self-consistency. r²SCAN+rVV10's bare surface energies, as means over Wulff shapes, against 17 measured on oxides, nearly all by calorimetry on powders: 28% off on average (our mark is 25%), and 7 are too large in size; the changes between them are 79% off (mark 50%), and 37 of 49 go the right way. This missed our marks. The measurements disagree too: monoclinic ZrO2 has 3.45 J/m² by its heat of solution (Radha et al., 2009), and 1.93 by that of adsorbing water (Drazin and Castro, 2015). r²SCAN+rVV10's shifts of the outer atoms, against 18 from diffraction on TiO2, Al2O3, MgO and ZnO: 64% off on average (our mark is 40%), and 12 are too large in size; 16 of 18 have the right sign. This missed our marks. A search with twice the effort, from another seed, found a lower form, by over 0.02 J/m², in 0 of 40 bare films that keep their phase. The largest gain was 0.00 J/m², or 0% of their mean surface energy. The records give the forms so found, but a film with no such start may have missed as much."], "members": [{"member": "HfO2", "r²SCAN+rVV10": 1.985, "r²SCAN": 1.751, "PBEsol": 1.634, "LDA": 1.834, "one-shot HSE06": 1.613}, {"member": "ZrO2", "r²SCAN+rVV10": 1.802, "r²SCAN": 1.589, "PBEsol": 1.491, "LDA": 1.691, "one-shot HSE06": 1.486, "PBEsol in Quantum ESPRESSO": 1.506}, {"member": "Hf0.5Zr0.5O2", "r²SCAN+rVV10": 1.889, "r²SCAN": 1.665, "PBEsol": 1.559, "LDA": 1.76, "one-shot HSE06": 1.545}], "agreement": {"margin": 0.02, "all methods": {"on_each_member's_sign": {"agree": 3, "disagree": 0}, "on_each_pair's_order": {"agree": 3, "disagree": 0}}, "r²SCAN against r²SCAN+rVV10": {"on_each_member's_sign": {"agree": 3, "disagree": 0}, "on_each_pair's_order": {"agree": 3, "disagree": 0}, "mean_difference": -0.224, "mean_absolute_difference_as_percent_of_the_mean_size": 11.8, "mean_absolute_difference_in_changes_between_members_as_percent_of_their_mean_size": 11.5}, "PBEsol against r²SCAN+rVV10": {"on_each_member's_sign": {"agree": 3, "disagree": 0}, "on_each_pair's_order": {"agree": 3, "disagree": 0}, "mean_difference": -0.331, "mean_absolute_difference_as_percent_of_the_mean_size": 17.5, "mean_absolute_difference_in_changes_between_members_as_percent_of_their_mean_size": 21.9}, "LDA against r²SCAN+rVV10": {"on_each_member's_sign": {"agree": 3, "disagree": 0}, "on_each_pair's_order": {"agree": 3, "disagree": 0}, "mean_difference": -0.13, "mean_absolute_difference_as_percent_of_the_mean_size": 6.9, "mean_absolute_difference_in_changes_between_members_as_percent_of_their_mean_size": 21.9}, "one-shot HSE06 against r²SCAN+rVV10": {"on_each_member's_sign": {"agree": 3, "disagree": 0}, "on_each_pair's_order": {"agree": 3, "disagree": 0}, "mean_difference": -0.344, "mean_absolute_difference_as_percent_of_the_mean_size": 18.2, "mean_absolute_difference_in_changes_between_members_as_percent_of_their_mean_size": 30.6}}}, {"quantity": "the film's energy over the compound's usual crystal, in meV per cation", "methods_and_checks": ["Single points, in VASP unless another code is named, on r²SCAN+rVV10 structures that the learned potential PET-MAD searched, at 0 K with static nuclei. One-shot HSE06 is HSE06's energy and levels on r²SCAN+rVV10's orbitals, without self-consistency. r²SCAN+rVV10's bare surface energies, as means over Wulff shapes, against 17 measured on oxides, nearly all by calorimetry on powders: 28% off on average (our mark is 25%), and 7 are too large in size; the changes between them are 79% off (mark 50%), and 37 of 49 go the right way. This missed our marks. The measurements disagree too: monoclinic ZrO2 has 3.45 J/m² by its heat of solution (Radha et al., 2009), and 1.93 by that of adsorbing water (Drazin and Castro, 2015). r²SCAN+rVV10's shifts of the outer atoms, against 18 from diffraction on TiO2, Al2O3, MgO and ZnO: 64% off on average (our mark is 40%), and 12 are too large in size; 16 of 18 have the right sign. This missed our marks. A search with twice the effort, from another seed, found a lower form, by over 0.02 J/m², in 0 of 40 bare films that keep their phase. The largest gain was 0.00 J/m², or 0% of their mean surface energy. The records give the forms so found, but a film with no such start may have missed as much."], "members": [{"member": "HfO2", "r²SCAN+rVV10": 384.8, "r²SCAN": 339.5, "PBEsol": 316.8, "LDA": 355.5, "one-shot HSE06": 312.7}, {"member": "ZrO2", "r²SCAN+rVV10": 355.6, "r²SCAN": 313.5, "PBEsol": 294.1, "LDA": 333.6, "one-shot HSE06": 293.2}, {"member": "Hf0.5Zr0.5O2", "r²SCAN+rVV10": 369.4, "r²SCAN": 325.5, "PBEsol": 304.8, "LDA": 344.1, "one-shot HSE06": 302.1}], "agreement": {"margin": 3.0, "all methods": {"on_each_member's_sign": {"agree": 3, "disagree": 0}, "on_each_pair's_order": {"agree": 3, "disagree": 0}}, "r²SCAN against r²SCAN+rVV10": {"on_each_member's_sign": {"agree": 3, "disagree": 0}, "on_each_pair's_order": {"agree": 3, "disagree": 0}, "mean_difference": -43.8, "mean_absolute_difference_as_percent_of_the_mean_size": 11.8, "mean_absolute_difference_in_changes_between_members_as_percent_of_their_mean_size": 11.0}, "PBEsol against r²SCAN+rVV10": {"on_each_member's_sign": {"agree": 3, "disagree": 0}, "on_each_pair's_order": {"agree": 3, "disagree": 0}, "mean_difference": -64.7, "mean_absolute_difference_as_percent_of_the_mean_size": 17.5, "mean_absolute_difference_in_changes_between_members_as_percent_of_their_mean_size": 22.3}, "LDA against r²SCAN+rVV10": {"on_each_member's_sign": {"agree": 3, "disagree": 0}, "on_each_pair's_order": {"agree": 3, "disagree": 0}, "mean_difference": -25.5, "mean_absolute_difference_as_percent_of_the_mean_size": 6.9, "mean_absolute_difference_in_changes_between_members_as_percent_of_their_mean_size": 25.0}, "one-shot HSE06 against r²SCAN+rVV10": {"on_each_member's_sign": {"agree": 3, "disagree": 0}, "on_each_pair's_order": {"agree": 3, "disagree": 0}, "mean_difference": -67.3, "mean_absolute_difference_as_percent_of_the_mean_size": 18.2, "mean_absolute_difference_in_changes_between_members_as_percent_of_their_mean_size": 33.2}}}, {"quantity": "the film's gap, in eV", "methods_and_checks": ["Single points, in VASP unless another code is named, on r²SCAN+rVV10 structures that the learned potential PET-MAD searched, at 0 K with static nuclei. One-shot HSE06 is HSE06's energy and levels on r²SCAN+rVV10's orbitals, without self-consistency. The crystals' ionisation energies in HSE06, one-shot or self-consistent, against 9 from photoemission on oxides and GaN: 7% off on average (our mark is 10%), and 3 are too large in size; the changes between them are 71% off (mark 50%), and 24 of 27 go the right way. This missed our marks. A search with twice the effort, from another seed, found a lower form, by over 0.02 J/m², in 0 of 40 bare films that keep their phase. The largest gain was 0.00 J/m², or 0% of their mean surface energy. The records give the forms so found, but a film with no such start may have missed as much. One-shot gaps are wider than self-consistent ones by 10% in TiO2, 32% in CeO2, and within 5% of them in our other compounds that had both."], "members": [{"member": "HfO2", "r²SCAN+rVV10": 4.5, "one-shot HSE06": 5.5}, {"member": "ZrO2", "r²SCAN+rVV10": 4.18, "one-shot HSE06": 5.36}, {"member": "Hf0.5Zr0.5O2", "r²SCAN+rVV10": 4.2, "one-shot HSE06": 5.39}], "agreement": {"margin": 0.05, "one-shot HSE06 against r²SCAN+rVV10": {"on_each_member's_sign": {"agree": 3, "disagree": 0}, "on_each_pair's_order": {"agree": 2, "disagree": 0, "too_close_to_tell": 1}, "mean_difference": 1.12, "mean_absolute_difference_as_percent_of_the_mean_size": 26.2, "mean_absolute_difference_in_changes_between_members_as_percent_of_their_mean_size": 59.4}}}, {"quantity": "the crystal's ionisation energy through the film's faces, as their mean, in eV", "methods_and_checks": ["Single points, in VASP unless another code is named, on r²SCAN+rVV10 structures that the learned potential PET-MAD searched, at 0 K with static nuclei. One-shot HSE06 is HSE06's energy and levels on r²SCAN+rVV10's orbitals, without self-consistency. The crystals' ionisation energies in HSE06, one-shot or self-consistent, against 9 from photoemission on oxides and GaN: 7% off on average (our mark is 10%), and 3 are too large in size; the changes between them are 71% off (mark 50%), and 24 of 27 go the right way. This missed our marks. A search with twice the effort, from another seed, found a lower form, by over 0.02 J/m², in 0 of 40 bare films that keep their phase. The largest gain was 0.00 J/m², or 0% of their mean surface energy. The records give the forms so found, but a film with no such start may have missed as much. One-shot gaps are wider than self-consistent ones by 10% in TiO2, 32% in CeO2, and within 5% of them in our other compounds that had both."], "members": [{"member": "HfO2", "r²SCAN+rVV10": 6.36, "one-shot HSE06": 7.09}, {"member": "ZrO2", "r²SCAN+rVV10": 6.28, "one-shot HSE06": 7.01}, {"member": "Hf0.5Zr0.5O2", "r²SCAN+rVV10": 6.32, "one-shot HSE06": 7.05}], "agreement": {"margin": 0.05, "one-shot HSE06 against r²SCAN+rVV10": {"on_each_member's_sign": {"agree": 3, "disagree": 0}, "on_each_pair's_order": {"agree": 1, "disagree": 0, "too_close_to_tell": 2}, "mean_difference": 0.73, "mean_absolute_difference_as_percent_of_the_mean_size": 11.6, "mean_absolute_difference_in_changes_between_members_as_percent_of_their_mean_size": 0.0}}}, {"quantity": "the mean surface stress, in N/m", "methods_and_checks": ["Single points, in VASP unless another code is named, on r²SCAN+rVV10 structures that the learned potential PET-MAD searched, at 0 K with static nuclei. One-shot HSE06 is HSE06's energy and levels on r²SCAN+rVV10's orbitals, without self-consistency. It hasn't been checked against measurements. A search with twice the effort, from another seed, found a lower form, by over 0.02 J/m², in 0 of 40 bare films that keep their phase. The largest gain was 0.00 J/m², or 0% of their mean surface energy. The records give the forms so found, but a film with no such start may have missed as much."], "members": [{"member": "HfO2", "r²SCAN+rVV10": 0.23}, {"member": "ZrO2", "r²SCAN+rVV10": 0.4}, {"member": "Hf0.5Zr0.5O2", "r²SCAN+rVV10": 0.3}]}]}